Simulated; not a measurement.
{"material": "amorphous Al₀.₆B₀.₄O₁.₀₉N₀.₂₇ on 4H-SiC", "family": "amorphous insulators on GaN and silicon carbide", "design": {"channel": "4H-SiC", "host": "Al", "guest": "B", "share": 0.4, "nitrogen": 0.2}, "what": "one periodic stack of amorphous Al₀.₆B₀.₄O₁.₀₉N₀.₂₇ and 4H-SiC(0001), with two interfaces", "formula": "Al31B21C120H24N16O66Si120", "method": "Quenched from the melt with the learned potential PET-MAD, and partly relaxed in r²SCAN with the channel's inner planes held. The barriers use this stack's line-up, HSE06 edges for the channel, and dielectric-dependent PBE0 edges for the vibrating glass. The channel is two mirrored halves, whose backs are capped with hydrogen and face each other across a gap.", "check_against_measurements": {"summary": "Barriers for holes were compared with 18 photoemission values from three groups, mostly of simple oxides on GaN. A change of insulator within one group's values was 0.63 eV off, against 1.03 eV for predicting no change, but among the metal oxides alone it was hardly better than predicting no change. Barriers for electrons failed the same check (1.6 eV off, no better than no change), and oxynitrides, the interface's own dipole and the other properties are unchecked.", "properties": {"barrier for holes": {"bar": "missed, with an error in a change of 0.63 eV, where 0.5 was allowed and predicting no change gives 1.03", "least_change_taken_as_resolved": "0.65 eV"}}, "failed": {"barrier for electrons": "an error in a change of 1.63 eV, against a bar of 0.50 and 1.60 for predicting no change"}}, "known_limit": "Against 12 measured cases on GaN and SiC, ten of this method's conduction edges were within about 0.8 eV, as often high as low. MgO's was about 3 eV too low, and that of an oxide of Al and Ti 1.5 eV too high. So a change in the barrier for electrons between insulators was no better than predicting none.", "caveats": ["By our own rule, a cell is partly crystallised if its cations' strongest Bragg peak is over half a perfect crystal's. Glassy ones have 0.15 to 0.4 of it, and some lie between.", "The hybrid's gaps of these glasses can miss those of real films by about 2 eV either way. Silica's is 9.9 eV against a measured 8.9 (Afanas'ev and Stesmans, 2000), and MgO's barriers on GaN are 2.3 eV for holes and 0.1 for electrons, against a measured 1.2 and 2.8 (Supardan and colleagues, 2019)."], "against_photoemission": "This very pair wasn't compared. In the check's Al₂O₃ on 4H-SiC, the insulator's conduction edge over the channel's valence edge is 0.82 eV below one group's measured value, and the barrier for holes is 0.71 eV above one group's measured value. Nitrogen moves the valence edge, and this design may miss by another amount.", "quench_ps": 13.8, "partly_crystallised": false, "strongest_bragg_peak_of_the_cations": 0.195, "barriers_ev": {"electrons": 1.702, "holes": 2.183}, "r2scan_gap_at_one_k_point_ev": 3.088, "largest_force_left_ev_angstrom": 0.098, "structure_from_learned_potential": {"lattice_angstrom": [[9.228, 5.328, 0.0], [-9.228, 5.328, 0.0], [0.0, 0.0, 45.626]], "sites_fractional": [["Si", 0.9937, 0.5003, 0.6006], ["Si", 0.164, 0.8333, 0.6007], ["Si", 0.996, 0.9944, 0.6009], ["Si", 0.1624, 0.333, 0.6005], ["Si", 0.3304, 0.6621, 0.6001], ["Si", 0.3331, 0.1672, 0.5999], ["Si", 0.5049, 0.5078, 0.6036], ["Si", 0.6637, 0.8383, 0.5967], ["Si", 0.4962, 0.0003, 0.6008], ["Si", 0.6737, 0.3373, 0.602], ["Si", 0.8272, 0.6654, 0.598], ["Si", 0.8407, 0.1672, 0.6022], ["C", 0.1646, 0.6655, 0.5879], ["C", 0.3312, 0.0001, 0.5866], ["C", 0.1638, 0.1656, 0.5877], ["C", 0.3332, 0.4968, 0.588], ["C", 0.4934, 0.8323, 0.5857], ["C", 0.5035, 0.3371, 0.5891], ["C", 0.6632, 0.6694, 0.5854], ["C", 0.8346, 0.0012, 0.5856], ["C", 0.6687, 0.1664, 0.5889], ["C", 0.8319, 0.501, 0.5854], ["C", 0.9987, 0.8314, 0.5864], ["C", 0.999, 0.3361, 0.5867], ["Si", 0.1661, 0.6663, 0.5458], ["Si", 0.333, 0.9999, 0.5454], ["Si", 0.1658, 0.1664, 0.5458], ["Si", 0.3337, 0.4992, 0.5459], ["Si", 0.4984, 0.8331, 0.5448], ["Si", 0.5012, 0.3347, 0.5464], ["Si", 0.6655, 0.6666, 0.5448], ["Si", 0.8341, 0.0007, 0.545], ["Si", 0.6674, 0.1668, 0.5464], ["Si", 0.833, 0.4997, 0.5449], ["Si", 0.9999, 0.8332, 0.5452], ["Si", 0.9994, 0.3337, 0.5455], ["C", 0.1667, 0.5, 0.5318], ["C", 0.3333, 0.8333, 0.5318], ["C", 0.1667, 1.0, 0.5318], ["C", 0.3333, 0.3333, 0.5318], ["C", 0.5, 0.6667, 0.5318], ["C", 0.5, 0.1667, 0.5318], ["C", 0.6667, 0.5, 0.5318], ["C", 0.8333, 0.8333, 0.5318], ["C", 0.6667, 1.0, 0.5318], ["C", 0.8333, 0.3333, 0.5318], ["C", 0.0, 0.6667, 0.5318], ["C", 0.0, 0.1667, 0.5318], ["Si", 0.1667, 0.5, 0.4903], ["Si", 0.3333, 0.8333, 0.4903], ["Si", 0.1667, 1.0, 0.4903], ["Si", 0.3333, 0.3333, 0.4903], ["Si", 0.5, 0.6667, 0.4903], ["Si", 0.5, 0.1667, 0.4903], ["Si", 0.6667, 0.5, 0.4903], ["Si", 0.8333, 0.8333, 0.4903], ["Si", 0.6667, 1.0, 0.4903], ["Si", 0.8333, 0.3333, 0.4903], ["Si", 0.0, 0.6667, 0.4903], ["Si", 0.0, 0.1667, 0.4903], ["C", 0.1667, 0.6667, 0.4764], ["C", 0.3333, 0.0, 0.4764], ["C", 0.1667, 0.1667, 0.4764], ["C", 0.3333, 0.5, 0.4764], ["C", 0.5, 0.8333, 0.4764], ["C", 0.5, 0.3333, 0.4764], ["C", 0.6667, 0.6667, 0.4764], ["C", 0.8333, 0.0, 0.4764], ["C", 0.6667, 0.1667, 0.4764], ["C", 0.8333, 0.5, 0.4764], ["C", 0.0, 0.8333, 0.4764], ["C", 0.0, 0.3333, 0.4764], ["Si", 0.1667, 0.6667, 0.4351], ["Si", 0.3333, 0.0, 0.4351], ["Si", 0.1667, 0.1667, 0.4351], ["Si", 0.3333, 0.5, 0.4351], ["Si", 0.5, 0.8333, 0.4351], ["Si", 0.5, 0.3333, 0.4351], ["Si", 0.6667, 0.6667, 0.4351], ["Si", 0.8333, 0.0, 0.4351], ["Si", 0.6667, 0.1667, 0.4351], ["Si", 0.8333, 0.5, 0.4351], ["Si", 0.0, 0.8333, 0.4351], ["Si", 0.0, 0.3333, 0.4351], ["C", 1.0, 0.5, 0.4214], ["C", 0.1667, 0.8333, 0.4214], ["C", 0.0, 0.0, 0.4214], ["C", 0.1667, 0.3333, 0.4214], ["C", 0.3333, 0.6667, 0.4214], ["C", 0.3333, 0.1667, 0.4214], ["C", 0.5, 0.5, 0.4214], ["C", 0.6667, 0.8333, 0.4214], ["C", 0.5, 1.0, 0.4214], ["C", 0.6667, 0.3333, 0.4214], ["C", 0.8333, 0.6667, 0.4214], ["C", 0.8333, 0.1667, 0.4214], ["Si", 1.0, 0.5, 0.3799], ["Si", 0.1667, 0.8333, 0.3799], ["Si", 0.0, 0.0, 0.3799], ["Si", 0.1667, 0.3333, 0.3799], ["Si", 0.3333, 0.6667, 0.3799], ["Si", 0.3333, 0.1667, 0.3799], ["Si", 0.5, 0.5, 0.3799], ["Si", 0.6667, 0.8333, 0.3799], ["Si", 0.5, 1.0, 0.3799], ["Si", 0.6667, 0.3333, 0.3799], ["Si", 0.8333, 0.6667, 0.3799], ["Si", 0.8333, 0.1667, 0.3799], ["C", 0.1667, 0.6667, 0.3661], ["C", 0.3333, 0.0, 0.3661], ["C", 0.1667, 0.1667, 0.3661], ["C", 0.3333, 0.5, 0.3661], ["C", 0.5, 0.8333, 0.3661], ["C", 0.5, 0.3333, 0.3661], ["C", 0.6667, 0.6667, 0.3661], ["C", 0.8333, 0.0, 0.3661], ["C", 0.6667, 0.1667, 0.3661], ["C", 0.8333, 0.5, 0.3661], ["C", 0.0, 0.8333, 0.3661], ["C", 0.0, 0.3333, 0.3661], ["H", 0.1667, 0.6667, 0.3426], ["H", 0.3333, 0.0, 0.3426], ["H", 0.1667, 0.1667, 0.3426], ["H", 0.3333, 0.5, 0.3426], ["H", 0.5, 0.8333, 0.3426], ["H", 0.5, 0.3333, 0.3426], ["H", 0.6667, 0.6667, 0.3426], ["H", 0.8333, 0.0, 0.3426], ["H", 0.6667, 0.1667, 0.3426], ["H", 0.8333, 0.5, 0.3426], ["H", 0.0, 0.8333, 0.3426], ["H", 0.0, 0.3333, 0.3426], ["Si", 0.9995, 0.5023, 0.0012], ["Si", 0.1675, 0.8371, 0.9992], ["Si", 0.0019, 0.0054, 0.0004], ["Si", 0.1707, 0.338, 0.0027], ["Si", 0.3317, 0.6651, 0.9978], ["Si", 0.3336, 0.1681, 0.0014], ["Si", 0.5068, 0.498, 0.9996], ["Si", 0.6689, 0.8371, 0.9985], ["Si", 0.5028, 0.0038, 0.9987], ["Si", 0.667, 0.3348, 0.0014], ["Si", 0.837, 0.6704, 0.9992], ["Si", 0.8337, 0.1675, 0.0027], ["C", 0.168, 0.6698, 0.0132], ["C", 0.3344, 0.0008, 0.0131], ["C", 0.1688, 0.1703, 0.0151], ["C", 0.34, 0.5038, 0.0133], ["C", 0.4991, 0.8336, 0.0117], ["C", 0.5006, 0.3327, 0.0149], ["C", 0.6688, 0.6692, 0.0123], ["C", 0.8332, 0.0008, 0.0147], ["C", 0.6676, 0.1684, 0.0145], ["C", 0.8335, 0.5025, 0.0144], ["C", 0.0022, 0.8371, 0.0135], ["C", 0.0019, 0.3361, 0.0146], ["Si", 0.1672, 0.6678, 0.0548], ["Si", 0.3333, 0.9996, 0.0549], ["Si", 0.1669, 0.1671, 0.0558], ["Si", 0.3353, 0.5012, 0.055], ["Si", 0.4996, 0.8331, 0.0541], ["Si", 0.5, 0.3334, 0.0557], ["Si", 0.6671, 0.6673, 0.0545], ["Si", 0.833, 0.9996, 0.0555], ["Si", 0.6663, 0.1666, 0.0555], ["Si", 0.8334, 0.5007, 0.0554], ["Si", 0.0004, 0.8337, 0.0549], ["Si", 0.0002, 0.3338, 0.0558], ["C", 0.1667, 0.5, 0.0689], ["C", 0.3333, 0.8333, 0.0689], ["C", 0.1667, 1.0, 0.0689], ["C", 0.3333, 0.3333, 0.0689], ["C", 0.5, 0.6667, 0.0689], ["C", 0.5, 0.1667, 0.0689], ["C", 0.6667, 0.5, 0.0689], ["C", 0.8333, 0.8333, 0.0689], ["C", 0.6667, 1.0, 0.0689], ["C", 0.8333, 0.3333, 0.0689], ["C", 0.0, 0.6667, 0.0689], ["C", 0.0, 0.1667, 0.0689], ["Si", 0.1667, 0.5, 0.1104], ["Si", 0.3333, 0.8333, 0.1104], ["Si", 0.1667, 1.0, 0.1104], ["Si", 0.3333, 0.3333, 0.1104], ["Si", 0.5, 0.6667, 0.1104], ["Si", 0.5, 0.1667, 0.1104], ["Si", 0.6667, 0.5, 0.1104], ["Si", 0.8333, 0.8333, 0.1104], ["Si", 0.6667, 1.0, 0.1104], ["Si", 0.8333, 0.3333, 0.1104], ["Si", 0.0, 0.6667, 0.1104], ["Si", 0.0, 0.1667, 0.1104], ["C", 0.1667, 0.6667, 0.1242], ["C", 0.3333, 0.0, 0.1242], ["C", 0.1667, 0.1667, 0.1242], ["C", 0.3333, 0.5, 0.1242], ["C", 0.5, 0.8333, 0.1242], ["C", 0.5, 0.3333, 0.1242], ["C", 0.6667, 0.6667, 0.1242], ["C", 0.8333, 0.0, 0.1242], ["C", 0.6667, 0.1667, 0.1242], ["C", 0.8333, 0.5, 0.1242], ["C", 0.0, 0.8333, 0.1242], ["C", 0.0, 0.3333, 0.1242], ["Si", 0.1667, 0.6667, 0.1656], ["Si", 0.3333, 0.0, 0.1656], ["Si", 0.1667, 0.1667, 0.1656], ["Si", 0.3333, 0.5, 0.1656], ["Si", 0.5, 0.8333, 0.1656], ["Si", 0.5, 0.3333, 0.1656], ["Si", 0.6667, 0.6667, 0.1656], ["Si", 0.8333, 0.0, 0.1656], ["Si", 0.6667, 0.1667, 0.1656], ["Si", 0.8333, 0.5, 0.1656], ["Si", 0.0, 0.8333, 0.1656], ["Si", 0.0, 0.3333, 0.1656], ["C", 1.0, 0.5, 0.1792], ["C", 0.1667, 0.8333, 0.1792], ["C", 0.0, 0.0, 0.1792], ["C", 0.1667, 0.3333, 0.1792], ["C", 0.3333, 0.6667, 0.1792], ["C", 0.3333, 0.1667, 0.1792], ["C", 0.5, 0.5, 0.1792], ["C", 0.6667, 0.8333, 0.1792], ["C", 0.5, 1.0, 0.1792], ["C", 0.6667, 0.3333, 0.1792], ["C", 0.8333, 0.6667, 0.1792], ["C", 0.8333, 0.1667, 0.1792], ["Si", 1.0, 0.5, 0.2207], ["Si", 0.1667, 0.8333, 0.2207], ["Si", 0.0, 0.0, 0.2207], ["Si", 0.1667, 0.3333, 0.2207], ["Si", 0.3333, 0.6667, 0.2207], ["Si", 0.3333, 0.1667, 0.2207], ["Si", 0.5, 0.5, 0.2207], ["Si", 0.6667, 0.8333, 0.2207], ["Si", 0.5, 1.0, 0.2207], ["Si", 0.6667, 0.3333, 0.2207], ["Si", 0.8333, 0.6667, 0.2207], ["Si", 0.8333, 0.1667, 0.2207], ["C", 0.1667, 0.6667, 0.2346], ["C", 0.3333, 0.0, 0.2346], ["C", 0.1667, 0.1667, 0.2346], ["C", 0.3333, 0.5, 0.2346], ["C", 0.5, 0.8333, 0.2346], ["C", 0.5, 0.3333, 0.2346], ["C", 0.6667, 0.6667, 0.2346], ["C", 0.8333, 0.0, 0.2346], ["C", 0.6667, 0.1667, 0.2346], ["C", 0.8333, 0.5, 0.2346], ["C", 0.0, 0.8333, 0.2346], ["C", 0.0, 0.3333, 0.2346], ["H", 0.1667, 0.6667, 0.258], ["H", 0.3333, 0.0, 0.258], ["H", 0.1667, 0.1667, 0.258], ["H", 0.3333, 0.5, 0.258], ["H", 0.5, 0.8333, 0.258], ["H", 0.5, 0.3333, 0.258], ["H", 0.6667, 0.6667, 0.258], ["H", 0.8333, 0.0, 0.258], ["H", 0.6667, 0.1667, 0.258], ["H", 0.8333, 0.5, 0.258], ["H", 0.0, 0.8333, 0.258], ["H", 0.0, 0.3333, 0.258], ["N", 0.4738, 0.6969, 0.8596], ["N", 0.9963, 0.4965, 0.9632], ["O", 0.5733, 0.936, 0.7319], ["O", 0.8913, 0.9273, 0.871], ["O", 0.0285, 0.2522, 0.6825], ["O", 0.7774, 0.2449, 0.7103], ["O", 0.3855, 0.0567, 0.9163], ["Al", 0.2733, 0.1099, 0.7113], ["Al", 0.7894, 0.3564, 0.8879], ["N", 0.2894, 0.4225, 0.6962], ["Al", 0.5468, 0.1592, 0.9382], ["O", 0.2017, 0.5077, 0.9032], ["Al", 0.3532, 0.9505, 0.8109], ["O", 0.1604, 0.3042, 0.7944], ["N", 0.1471, 0.1714, 0.717], ["N", 0.8778, 0.1615, 0.639], ["Al", 0.8794, 0.3469, 0.8369], ["B", 0.8384, 0.459, 0.6507], ["O", 0.5092, 0.3375, 0.7934], ["B", 0.0493, 0.4007, 0.8969], ["Al", 0.2123, 0.9054, 0.9251], ["Al", 0.8729, 0.8079, 0.7432], ["Al", 0.3213, 0.5513, 0.8743], ["Al", 0.2475, 0.7082, 0.7798], ["O", 0.6579, 0.864, 0.6326], ["B", 0.5429, 0.4663, 0.8037], ["O", 0.446, 0.5205, 0.8011], ["B", 0.162, 0.2877, 0.6989], ["N", 0.683, 0.8603, 0.8324], ["O", 0.4802, 0.7496, 0.682], ["O", 0.7086, 0.3597, 0.6375], ["O", 0.2924, 0.5889, 0.7667], ["O", 0.7336, 0.7409, 0.6715], ["O", 0.1557, 0.8307, 0.6364], ["Al", 0.0588, 0.0696, 0.8914], ["B", 0.8043, 0.9575, 0.8888], ["Al", 0.173, 0.1845, 0.9516], ["B", 0.7945, 0.655, 0.8004], ["Al", 0.1588, 0.4852, 0.9458], ["O", 0.664, 0.9149, 0.885], ["O", 0.2999, 0.4137, 0.8527], ["O", 0.3204, 0.1702, 0.9655], ["B", 0.7635, 0.5614, 0.7412], ["N", 0.9666, 0.3784, 0.8723], ["N", 0.6717, 0.578, 0.8186], ["Al", 0.6947, 0.021, 0.8124], ["Al", 0.4904, 0.8356, 0.6494], ["O", 0.7132, 0.2309, 0.9168], ["Al", 0.072, 0.9539, 0.7911], ["N", 0.6598, 0.3327, 0.9634], ["N", 0.5407, 0.0497, 0.826], ["O", 0.3456, 0.6646, 0.6363], ["O", 0.0643, 0.6499, 0.7732], ["Al", 0.4039, 0.5616, 0.6682], ["B", 0.6016, 0.8293, 0.8604], ["Al", 0.6396, 0.7756, 0.7005], ["O", 0.9039, 0.3941, 0.7669], ["O", 0.8293, 0.1672, 0.9657], ["O", 0.1121, 0.1775, 0.8568], ["O", 0.9983, 0.3416, 0.9242], ["B", 0.9979, 0.6431, 0.8924], ["N", 0.9336, 0.7677, 0.812], ["O", 0.7139, 0.8246, 0.7378], ["O", 0.4034, 0.2244, 0.6849], ["B", 0.5724, 0.3921, 0.9501], ["O", 0.9693, 0.4982, 0.6365], ["Al", 0.3616, 0.2046, 0.9036], ["O", 0.1038, 0.7133, 0.9145], ["O", 0.3842, 0.109, 0.739], ["O", 0.1479, 0.336, 0.6369], ["B", 0.1287, 0.8566, 0.6639], ["O", 0.6827, 0.9524, 0.7781], ["Al", 0.8562, 0.1437, 0.7053], ["O", 0.6898, 0.8616, 0.9632], ["O", 0.9199, 0.1146, 0.7385], ["B", 0.6055, 0.1773, 0.84], ["B", 0.3339, 0.1325, 0.6635], ["Al", 0.7616, 0.3041, 0.7434], ["O", 0.2355, 0.7582, 0.8191], ["O", 0.1764, 0.3441, 0.9657], ["O", 0.9643, 0.5027, 0.8142], ["O", 0.3292, 0.1569, 0.6352], ["O", 0.0182, 0.6773, 0.8644], ["O", 0.7994, 0.6502, 0.6331], ["Al", 0.3007, 0.4369, 0.7747], ["B", 0.0165, 0.2547, 0.6512], ["O", 0.8655, 0.1879, 0.8216], ["B", 0.661, 0.9117, 0.7501], ["O", 0.5215, 0.3318, 0.9225], ["O", 0.4817, 0.9824, 0.6366], ["O", 0.6097, 0.186, 0.7644], ["O", 0.1547, 0.828, 0.9622], ["Al", 0.5008, 0.2852, 0.7571], ["O", 0.1143, 0.9559, 0.904], ["N", 0.698, 0.3027, 0.8523], ["O", 0.235, 0.0135, 0.8083], ["O", 0.2284, 0.9922, 0.677], ["O", 0.3952, 0.3922, 0.7451], ["O", 0.3712, 0.8934, 0.7746], ["O", 0.3065, 0.6374, 0.9624], ["O", 0.768, 0.973, 0.6882], ["O", 0.2057, 0.2203, 0.9139], ["Al", 0.5533, 0.6617, 0.8262], ["O", 0.5077, 0.02, 0.9634], ["O", 0.5245, 0.4756, 0.9637], ["O", 0.5332, 0.5797, 0.7091], ["N", 0.0076, 0.0308, 0.9638], ["O", 0.8722, 0.5333, 0.906], ["O", 0.6741, 0.4163, 0.7403], ["O", 0.9724, 0.0191, 0.811], ["Al", 0.8426, 0.0138, 0.9499], ["B", 0.0322, 0.0877, 0.7373], ["Al", 0.988, 0.6513, 0.947], ["Al", 0.8419, 0.3224, 0.9463], ["Al", 0.487, 0.0199, 0.7491], ["B", 0.9036, 0.6418, 0.6921], ["O", 0.8378, 0.5109, 0.678], ["N", 0.5323, 0.5479, 0.6411], ["Al", 0.0481, 0.6916, 0.827], ["B", 0.263, 0.2756, 0.8582], ["O", 0.8518, 0.6683, 0.9637], ["B", 0.4073, 0.4633, 0.7173], ["B", 0.6835, 0.6408, 0.6494], ["O", 0.3568, 0.2326, 0.8665], ["O", 0.0282, 0.7627, 0.6823], ["N", 0.8529, 0.6594, 0.7202], ["O", 0.9775, 0.9719, 0.6363], ["Al", 0.8645, 0.8734, 0.8335], ["Al", 0.8253, 0.9653, 0.6528], ["N", 0.0355, 0.9676, 0.7528], ["Al", 0.0406, 0.1973, 0.8198], ["O", 0.7829, 0.6429, 0.7687], ["O", 0.8867, 0.0447, 0.9114], ["B", 0.9768, 0.5122, 0.7825]]}, "structure_after_r2scan": {"lattice_angstrom": [[9.228, 5.328, 0.0], [-9.228, 5.328, 0.0], [0.0, 0.0, 45.626]], "sites_fractional": [["Si", 0.9938, 0.4994, 0.6002], ["Si", 0.1634, 0.8316, 0.6005], ["Si", 0.9961, 0.9931, 0.6009], ["Si", 0.1633, 0.3336, 0.6002], ["Si", 0.33, 0.6616, 0.5996], ["Si", 0.3327, 0.1652, 0.6002], ["Si", 0.5034, 0.505, 0.6029], ["Si", 0.6645, 0.8363, 0.5969], ["Si", 0.4964, 0.9983, 0.6011], ["Si", 0.673, 0.3356, 0.6017], ["Si", 0.8259, 0.6634, 0.5984], ["Si", 0.8416, 0.1681, 0.6017], ["C", 0.1646, 0.665, 0.5877], ["C", 0.3312, 0.9987, 0.5868], ["C", 0.1642, 0.1652, 0.588], ["C", 0.3328, 0.4966, 0.5875], ["C", 0.4946, 0.8313, 0.5859], ["C", 0.5024, 0.3347, 0.5889], ["C", 0.6633, 0.6685, 0.5854], ["C", 0.8344, 0.0005, 0.5857], ["C", 0.6682, 0.1651, 0.5889], ["C", 0.8315, 0.5001, 0.5853], ["C", 0.9978, 0.8297, 0.5866], ["C", 0.9999, 0.3362, 0.5864], ["Si", 0.166, 0.6661, 0.5457], ["Si", 0.3331, 0.9996, 0.5455], ["Si", 0.1658, 0.1662, 0.5459], ["Si", 0.3336, 0.4991, 0.5457], ["Si", 0.4986, 0.8329, 0.5449], ["Si", 0.501, 0.3341, 0.5464], ["Si", 0.6657, 0.6665, 0.5448], ["Si", 0.8339, 0.0004, 0.545], ["Si", 0.6671, 0.1664, 0.5464], ["Si", 0.8329, 0.4997, 0.5449], ["Si", 0.9996, 0.8327, 0.5454], ["Si", 0.9996, 0.3337, 0.5454], ["C", 0.1667, 0.5, 0.5318], ["C", 0.3333, 0.8333, 0.5318], ["C", 0.1667, 1.0, 0.5318], ["C", 0.3333, 0.3333, 0.5318], ["C", 0.5, 0.6667, 0.5318], ["C", 0.5, 0.1667, 0.5318], ["C", 0.6667, 0.5, 0.5318], ["C", 0.8333, 0.8333, 0.5318], ["C", 0.6667, 1.0, 0.5318], ["C", 0.8333, 0.3333, 0.5318], ["C", 0.0, 0.6667, 0.5318], ["C", 0.0, 0.1667, 0.5318], ["Si", 0.1667, 0.5, 0.4903], ["Si", 0.3333, 0.8333, 0.4903], ["Si", 0.1667, 1.0, 0.4903], ["Si", 0.3333, 0.3333, 0.4903], ["Si", 0.5, 0.6667, 0.4903], ["Si", 0.5, 0.1667, 0.4903], ["Si", 0.6667, 0.5, 0.4903], ["Si", 0.8333, 0.8333, 0.4903], ["Si", 0.6667, 1.0, 0.4903], ["Si", 0.8333, 0.3333, 0.4903], ["Si", 0.0, 0.6667, 0.4903], ["Si", 0.0, 0.1667, 0.4903], ["C", 0.1667, 0.6667, 0.4764], ["C", 0.3333, 0.0, 0.4764], ["C", 0.1667, 0.1667, 0.4764], ["C", 0.3333, 0.5, 0.4764], ["C", 0.5, 0.8333, 0.4764], ["C", 0.5, 0.3333, 0.4764], ["C", 0.6667, 0.6667, 0.4764], ["C", 0.8333, 0.0, 0.4764], ["C", 0.6667, 0.1667, 0.4764], ["C", 0.8333, 0.5, 0.4764], ["C", 0.0, 0.8333, 0.4764], ["C", 0.0, 0.3333, 0.4764], ["Si", 0.1667, 0.6667, 0.4351], ["Si", 0.3333, 0.0, 0.4351], ["Si", 0.1667, 0.1667, 0.4351], ["Si", 0.3333, 0.5, 0.4351], ["Si", 0.5, 0.8333, 0.4351], ["Si", 0.5, 0.3333, 0.4351], ["Si", 0.6667, 0.6667, 0.4351], ["Si", 0.8333, 0.0, 0.4351], ["Si", 0.6667, 0.1667, 0.4351], ["Si", 0.8333, 0.5, 0.4351], ["Si", 0.0, 0.8333, 0.4351], ["Si", 0.0, 0.3333, 0.4351], ["C", 1.0, 0.5, 0.4214], ["C", 0.1667, 0.8333, 0.4214], ["C", 0.0, 0.0, 0.4214], ["C", 0.1667, 0.3333, 0.4214], ["C", 0.3333, 0.6667, 0.4214], ["C", 0.3333, 0.1667, 0.4214], ["C", 0.5, 0.5, 0.4214], ["C", 0.6667, 0.8333, 0.4214], ["C", 0.5, 1.0, 0.4214], ["C", 0.6667, 0.3333, 0.4214], ["C", 0.8333, 0.6667, 0.4214], ["C", 0.8333, 0.1667, 0.4214], ["Si", 1.0, 0.5, 0.3799], ["Si", 0.1667, 0.8333, 0.3799], ["Si", 0.0, 0.0, 0.3799], ["Si", 0.1667, 0.3333, 0.3799], ["Si", 0.3333, 0.6667, 0.3799], ["Si", 0.3333, 0.1667, 0.3799], ["Si", 0.5, 0.5, 0.3799], ["Si", 0.6667, 0.8333, 0.3799], ["Si", 0.5, 1.0, 0.3799], ["Si", 0.6667, 0.3333, 0.3799], ["Si", 0.8333, 0.6667, 0.3799], ["Si", 0.8333, 0.1667, 0.3799], ["C", 0.1667, 0.6667, 0.3661], ["C", 0.3333, 0.0, 0.3661], ["C", 0.1667, 0.1667, 0.3661], ["C", 0.3333, 0.5, 0.3661], ["C", 0.5, 0.8333, 0.3661], ["C", 0.5, 0.3333, 0.3661], ["C", 0.6667, 0.6667, 0.3661], ["C", 0.8333, 0.0, 0.3661], ["C", 0.6667, 0.1667, 0.3661], ["C", 0.8333, 0.5, 0.3661], ["C", 0.0, 0.8333, 0.3661], ["C", 0.0, 0.3333, 0.3661], ["H", 0.1667, 0.6667, 0.3426], ["H", 0.3333, 0.0, 0.3426], ["H", 0.1667, 0.1667, 0.3426], ["H", 0.3333, 0.5, 0.3426], ["H", 0.5, 0.8333, 0.3426], ["H", 0.5, 0.3333, 0.3426], ["H", 0.6667, 0.6667, 0.3426], ["H", 0.8333, 0.0, 0.3426], ["H", 0.6667, 0.1667, 0.3426], ["H", 0.8333, 0.5, 0.3426], ["H", 0.0, 0.8333, 0.3426], ["H", 0.0, 0.3333, 0.3426], ["Si", 0.9988, 0.5003, 0.0014], ["Si", 0.1678, 0.8352, 0.9998], ["Si", 0.0015, 0.0036, 0.0002], ["Si", 0.1701, 0.3365, 0.0027], ["Si", 0.331, 0.6633, 0.9978], ["Si", 0.332, 0.1649, 0.0013], ["Si", 0.5056, 0.4947, 0.999], ["Si", 0.6679, 0.8352, 0.9984], ["Si", 0.5028, 0.0021, 0.9991], ["Si", 0.6665, 0.3326, 0.0012], ["Si", 0.8357, 0.6685, 0.9994], ["Si", 0.8332, 0.1661, 0.0027], ["C", 0.1676, 0.6679, 0.0134], ["C", 0.3343, 0.9991, 0.0133], ["C", 0.1681, 0.1688, 0.015], ["C", 0.3398, 0.502, 0.013], ["C", 0.4986, 0.8316, 0.0117], ["C", 0.4996, 0.3302, 0.0147], ["C", 0.6674, 0.6669, 0.012], ["C", 0.8327, 0.9993, 0.0146], ["C", 0.6677, 0.1671, 0.0146], ["C", 0.8327, 0.5008, 0.0144], ["C", 0.0019, 0.8355, 0.0135], ["C", 0.0014, 0.3344, 0.0146], ["Si", 0.1671, 0.6674, 0.0549], ["Si", 0.3333, 0.9993, 0.055], ["Si", 0.1668, 0.1669, 0.0558], ["Si", 0.3356, 0.501, 0.0549], ["Si", 0.4994, 0.8326, 0.0541], ["Si", 0.4997, 0.3328, 0.0555], ["Si", 0.6666, 0.6667, 0.0544], ["Si", 0.8329, 0.9994, 0.0554], ["Si", 0.6664, 0.1665, 0.0556], ["Si", 0.8331, 0.5003, 0.0554], ["Si", 0.0003, 0.8336, 0.0549], ["Si", 0.0, 0.3334, 0.0558], ["C", 0.1667, 0.5, 0.0689], ["C", 0.3333, 0.8333, 0.0689], ["C", 0.1667, 1.0, 0.0689], ["C", 0.3333, 0.3333, 0.0689], ["C", 0.5, 0.6667, 0.0689], ["C", 0.5, 0.1667, 0.0689], ["C", 0.6667, 0.5, 0.0689], ["C", 0.8333, 0.8333, 0.0689], ["C", 0.6667, 1.0, 0.0689], ["C", 0.8333, 0.3333, 0.0689], ["C", 0.0, 0.6667, 0.0689], ["C", 0.0, 0.1667, 0.0689], ["Si", 0.1667, 0.5, 0.1104], ["Si", 0.3333, 0.8333, 0.1104], ["Si", 0.1667, 1.0, 0.1104], ["Si", 0.3333, 0.3333, 0.1104], ["Si", 0.5, 0.6667, 0.1104], ["Si", 0.5, 0.1667, 0.1104], ["Si", 0.6667, 0.5, 0.1104], ["Si", 0.8333, 0.8333, 0.1104], ["Si", 0.6667, 1.0, 0.1104], ["Si", 0.8333, 0.3333, 0.1104], ["Si", 0.0, 0.6667, 0.1104], ["Si", 0.0, 0.1667, 0.1104], ["C", 0.1667, 0.6667, 0.1242], ["C", 0.3333, 0.0, 0.1242], ["C", 0.1667, 0.1667, 0.1242], ["C", 0.3333, 0.5, 0.1242], ["C", 0.5, 0.8333, 0.1242], ["C", 0.5, 0.3333, 0.1242], ["C", 0.6667, 0.6667, 0.1242], ["C", 0.8333, 0.0, 0.1242], ["C", 0.6667, 0.1667, 0.1242], ["C", 0.8333, 0.5, 0.1242], ["C", 0.0, 0.8333, 0.1242], ["C", 0.0, 0.3333, 0.1242], ["Si", 0.1667, 0.6667, 0.1656], ["Si", 0.3333, 0.0, 0.1656], ["Si", 0.1667, 0.1667, 0.1656], ["Si", 0.3333, 0.5, 0.1656], ["Si", 0.5, 0.8333, 0.1656], ["Si", 0.5, 0.3333, 0.1656], ["Si", 0.6667, 0.6667, 0.1656], ["Si", 0.8333, 0.0, 0.1656], ["Si", 0.6667, 0.1667, 0.1656], ["Si", 0.8333, 0.5, 0.1656], ["Si", 0.0, 0.8333, 0.1656], ["Si", 0.0, 0.3333, 0.1656], ["C", 1.0, 0.5, 0.1792], ["C", 0.1667, 0.8333, 0.1792], ["C", 0.0, 0.0, 0.1792], ["C", 0.1667, 0.3333, 0.1792], ["C", 0.3333, 0.6667, 0.1792], ["C", 0.3333, 0.1667, 0.1792], ["C", 0.5, 0.5, 0.1792], ["C", 0.6667, 0.8333, 0.1792], ["C", 0.5, 1.0, 0.1792], ["C", 0.6667, 0.3333, 0.1792], ["C", 0.8333, 0.6667, 0.1792], ["C", 0.8333, 0.1667, 0.1792], ["Si", 1.0, 0.5, 0.2207], ["Si", 0.1667, 0.8333, 0.2207], ["Si", 0.0, 0.0, 0.2207], ["Si", 0.1667, 0.3333, 0.2207], ["Si", 0.3333, 0.6667, 0.2207], ["Si", 0.3333, 0.1667, 0.2207], ["Si", 0.5, 0.5, 0.2207], ["Si", 0.6667, 0.8333, 0.2207], ["Si", 0.5, 1.0, 0.2207], ["Si", 0.6667, 0.3333, 0.2207], ["Si", 0.8333, 0.6667, 0.2207], ["Si", 0.8333, 0.1667, 0.2207], ["C", 0.1667, 0.6667, 0.2346], ["C", 0.3333, 0.0, 0.2346], ["C", 0.1667, 0.1667, 0.2346], ["C", 0.3333, 0.5, 0.2346], ["C", 0.5, 0.8333, 0.2346], ["C", 0.5, 0.3333, 0.2346], ["C", 0.6667, 0.6667, 0.2346], ["C", 0.8333, 0.0, 0.2346], ["C", 0.6667, 0.1667, 0.2346], ["C", 0.8333, 0.5, 0.2346], ["C", 0.0, 0.8333, 0.2346], ["C", 0.0, 0.3333, 0.2346], ["H", 0.1667, 0.6667, 0.258], ["H", 0.3333, 0.0, 0.258], ["H", 0.1667, 0.1667, 0.258], ["H", 0.3333, 0.5, 0.258], ["H", 0.5, 0.8333, 0.258], ["H", 0.5, 0.3333, 0.258], ["H", 0.6667, 0.6667, 0.258], ["H", 0.8333, 0.0, 0.258], ["H", 0.6667, 0.1667, 0.258], ["H", 0.8333, 0.5, 0.258], ["H", 0.0, 0.8333, 0.258], ["H", 0.0, 0.3333, 0.258], ["N", 0.4715, 0.6947, 0.858], ["N", 0.9948, 0.4939, 0.9632], ["O", 0.5763, 0.9276, 0.7319], ["O", 0.8994, 0.9235, 0.8717], ["O", 0.0328, 0.2519, 0.6822], ["O", 0.7755, 0.234, 0.71], ["O", 0.391, 0.0343, 0.9161], ["Al", 0.2791, 0.1033, 0.711], ["Al", 0.7889, 0.3444, 0.8869], ["N", 0.297, 0.4182, 0.6957], ["Al", 0.5477, 0.1509, 0.9376], ["O", 0.2046, 0.5067, 0.9024], ["Al", 0.3549, 0.94, 0.811], ["O", 0.1652, 0.3034, 0.7962], ["N", 0.149, 0.1612, 0.7148], ["N", 0.8835, 0.1672, 0.6384], ["Al", 0.8816, 0.3403, 0.836], ["B", 0.8385, 0.4545, 0.6503], ["O", 0.5115, 0.331, 0.7938], ["B", 0.0522, 0.3999, 0.8962], ["Al", 0.2147, 0.8961, 0.9256], ["Al", 0.8779, 0.8008, 0.7432], ["Al", 0.3293, 0.5449, 0.8745], ["Al", 0.2481, 0.6993, 0.7795], ["O", 0.6613, 0.8612, 0.6332], ["B", 0.5459, 0.4605, 0.8038], ["O", 0.4501, 0.5163, 0.8007], ["B", 0.1678, 0.2826, 0.698], ["N", 0.6893, 0.854, 0.8325], ["O", 0.4776, 0.7349, 0.6816], ["O", 0.7087, 0.3557, 0.6372], ["O", 0.2889, 0.5777, 0.7661], ["O", 0.7207, 0.7125, 0.6742], ["O", 0.1537, 0.8246, 0.6362], ["Al", 0.062, 0.0749, 0.892], ["B", 0.8075, 0.95, 0.889], ["Al", 0.1722, 0.1842, 0.9516], ["B", 0.797, 0.6485, 0.8003], ["Al", 0.1576, 0.4823, 0.9457], ["O", 0.6667, 0.903, 0.8852], ["O", 0.3296, 0.4088, 0.8559], ["O", 0.3148, 0.1625, 0.9655], ["B", 0.7609, 0.5528, 0.7413], ["N", 0.9699, 0.374, 0.8714], ["N", 0.6747, 0.5722, 0.8184], ["Al", 0.6983, 0.0132, 0.8122], ["Al", 0.4932, 0.8315, 0.6501], ["O", 0.7142, 0.2228, 0.9164], ["Al", 0.077, 0.9497, 0.7907], ["N", 0.6604, 0.3281, 0.963], ["N", 0.542, 0.0369, 0.8262], ["O", 0.3434, 0.6628, 0.6361], ["O", 0.0665, 0.644, 0.7723], ["Al", 0.386, 0.5508, 0.6648], ["B", 0.6036, 0.8228, 0.8599], ["Al", 0.6338, 0.7601, 0.7016], ["O", 0.9042, 0.3892, 0.7656], ["O", 0.8303, 0.1669, 0.9656], ["O", 0.1184, 0.1813, 0.8574], ["O", 0.9987, 0.3431, 0.9236], ["B", 0.9859, 0.6346, 0.8916], ["N", 0.9364, 0.7624, 0.8114], ["O", 0.7257, 0.8265, 0.7371], ["O", 0.4123, 0.2151, 0.6847], ["B", 0.5646, 0.3773, 0.9499], ["O", 0.9693, 0.4946, 0.6361], ["Al", 0.3412, 0.1682, 0.9044], ["O", 0.087, 0.7114, 0.9144], ["O", 0.385, 0.0981, 0.7391], ["O", 0.1533, 0.3437, 0.6369], ["B", 0.1282, 0.8508, 0.6638], ["O", 0.691, 0.9491, 0.7778], ["Al", 0.8593, 0.1374, 0.7053], ["O", 0.689, 0.8589, 0.9631], ["O", 0.9289, 0.1146, 0.7381], ["B", 0.6046, 0.1656, 0.8398], ["B", 0.3386, 0.1248, 0.6633], ["Al", 0.7596, 0.2968, 0.7427], ["O", 0.2343, 0.748, 0.8188], ["O", 0.1749, 0.3425, 0.9658], ["O", 0.9622, 0.4963, 0.8131], ["O", 0.3256, 0.1519, 0.6354], ["O", 0.0147, 0.6746, 0.8639], ["O", 0.7919, 0.6412, 0.6333], ["Al", 0.3022, 0.4298, 0.7752], ["B", 0.021, 0.2596, 0.6513], ["O", 0.8678, 0.1802, 0.8214], ["B", 0.6681, 0.9073, 0.7498], ["O", 0.5061, 0.3046, 0.9234], ["O", 0.4831, 0.9772, 0.6368], ["O", 0.6109, 0.1779, 0.7644], ["O", 0.1549, 0.8232, 0.9625], ["Al", 0.4985, 0.2753, 0.7576], ["O", 0.1458, 0.9805, 0.904], ["N", 0.6998, 0.2925, 0.8513], ["O", 0.2399, 0.0062, 0.8075], ["O", 0.2336, 0.9839, 0.6768], ["O", 0.3842, 0.3718, 0.7458], ["O", 0.3755, 0.8832, 0.7747], ["O", 0.3037, 0.6354, 0.9624], ["O", 0.7711, 0.9673, 0.6875], ["O", 0.205, 0.2247, 0.9141], ["Al", 0.5563, 0.6558, 0.8261], ["O", 0.5102, 0.0177, 0.964], ["O", 0.5211, 0.4663, 0.9631], ["O", 0.5337, 0.5804, 0.7174], ["N", 0.0067, 0.0294, 0.9635], ["O", 0.8615, 0.5208, 0.9038], ["O", 0.6703, 0.4074, 0.7403], ["O", 0.9811, 0.0152, 0.8117], ["Al", 0.841, 0.0121, 0.9502], ["B", 0.0373, 0.0818, 0.7362], ["Al", 0.988, 0.6509, 0.9485], ["Al", 0.84, 0.3205, 0.9459], ["Al", 0.4893, 0.0109, 0.7493], ["B", 0.9022, 0.6354, 0.692], ["O", 0.8392, 0.5048, 0.6779], ["N", 0.5241, 0.5407, 0.6403], ["Al", 0.048, 0.6845, 0.8266], ["B", 0.2735, 0.2653, 0.8593], ["O", 0.8499, 0.6667, 0.9638], ["B", 0.4077, 0.4583, 0.719], ["B", 0.6744, 0.6274, 0.6503], ["O", 0.3507, 0.2029, 0.8671], ["O", 0.024, 0.7598, 0.6819], ["N", 0.8556, 0.6497, 0.7206], ["O", 0.9751, 0.9692, 0.6363], ["Al", 0.8707, 0.8683, 0.8337], ["Al", 0.8296, 0.977, 0.6519], ["N", 0.0406, 0.963, 0.7523], ["Al", 0.0438, 0.1921, 0.8206], ["O", 0.7835, 0.6359, 0.7686], ["O", 0.8877, 0.0403, 0.9115], ["B", 0.9771, 0.5065, 0.7814]]}, "definitions": "The barrier for holes is the channel's valence edge less the insulator's, and that for electrons is the insulator's conduction edge less the channel's. By our own rule, the glass's valence edge passes over one filled level for every 20 anions, which in oxides usually puts it 0.2 to 0.7 eV under the highest, and with nitrogen can put it further. Its conduction edge passes over up to as many empty levels that are spread over fewer than ten atoms.", "run_times": ["r²SCAN and HSE06 on the channel's crystal (8 atoms): 8 s on 16 vCPUs (Intel Xeon).", "melt, quench and vibrations of the glass with PET-MAD, 6 runs (130 atoms): 1,960 to 3,435 s each on 4 vCPUs (AMD EPYC).", "r²SCAN relaxation of the glass in the DFT code, 6 runs (130 atoms): 309 to 910 s each on 16 vCPUs (Intel Xeon).", "levels of the glass in the DFT code, once with HSE06 and twice with dielectric-dependent PBE0, 6 runs (130 atoms): 255 to 357 s each on 16 vCPUs (Intel Xeon).", "melt and quench of the insulator on the channel with PET-MAD, 10 runs (302 atoms): 657 to 2,088 s each on 16 vCPUs (AMD EPYC, Intel Xeon).", "r²SCAN relaxation of the stack in the DFT code, 10 runs (398 atoms): 173 to 529 s each on 16 vCPUs (Intel Xeon)."]}